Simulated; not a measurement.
{"formula": "Ag5Pd2F12", "space_group": "P-1", "property": "effective masses", "method": {"name": "r²SCAN without spin–orbit coupling or phonons, as the bare bands' conductivity masses, averaged over each edge's carriers at 300 K", "program": "The DFT code and BoltzTraP2 26.3.1"}, "notes": ["A carrier's mass is the harmonic mean over directions.", "The distance to the next band is the least at one k-point, among the states within 0.1 eV of the edge.", "The moments are held in their order, which a real crystal may have lost at 300 K. Another order, even of nearly the same energy, can halve or double a heavy mass.", "Values are capped at 50 mₑ. A heavier mass is only rough, and the interpolation's noise can make it far too light.", "The remaining notes are on the crystal's structure and ground state.", "r²SCAN can choose the wrong magnetic order, or give one to a crystal that really has none."], "caution": "Some of these results are doubtful; see the notes after them.", "structure": {"cell": {"a": 6.393, "b": 6.991, "c": 7.39, "alpha": 74.31, "beta": 89.75, "gamma": 62.83}, "sites": [["Ag", "1a", 0, 0, 0], ["Ag", "2i", 0.2937, 0.4144, 0.1059], ["Ag", "2i", 0.3015, 0.3963, 0.7103], ["Pd", "2i", 0.2527, 0.0004, 0.4971], ["F", "2i", 0.0153, 0.0084, 0.6749], ["F", "2i", 0.0956, 0.3285, 0.4039], ["F", "2i", 0.0987, 0.2637, 0.9472], ["F", "2i", 0.3626, 0.7359, 0.0545], ["F", "2i", 0.4237, 0.6726, 0.5909], ["F", "2i", 0.4873, 0.9935, 0.313]], "relaxed_in": "r²SCAN", "starting_structure": "a calculated one from the Alexandria database"}, "values": {"electron_mass_mₑ": 11, "electron_masses_by_direction_mₑ": {"at 9° from [10−1]": 6.6, "at 15° from b": 16, "at 27° from [1−11]": 19}, "electron_density_of_states_mass_mₑ": 12, "effective_density_of_conduction_states_at_300_K_per_cm3": 1.1e+21, "distance_to_the_next_conduction_band_of_its_spin_eV": 0.0, "hole_mass_mₑ": 9.1, "hole_masses_by_direction_mₑ": {"at 8° from the normal to the bc plane": 4.0, "at 8° from b": 13, "at 8° from the normal to the ab plane": "over 50"}, "hole_density_of_states_mass_mₑ": 7.8, "effective_density_of_valence_states_at_300_K_per_cm3": 5.5e+20, "distance_to_the_next_valence_band_of_its_spin_eV": 0.07}, "ground_state": {"method": "r²SCAN", "program": "dft", "energy_above_hull_meV_per_atom": 53, "magnetic_order": "antiferromagnetic"}, "notes_on_the_results": {"notes": ["Holes: 4.05 mₑ at 8° from the normal to the bc plane, 13.2 at 8° from b and 130 at 8° from the normal to the ab plane, with a harmonic mean of 9.09. Their density-of-states mass, with all bands and valleys, is 7.81 mₑ. At the edge's own wavevector, the next band of its spin lies 0.19 eV lower. Among the states within 0.1 eV of the edge, that vertical distance falls to about 0.07 eV.", "The gap of these bands, 0.62 eV, is well under HSE06's, 1.82, so their edges may be other states than the real ones, or have other shapes.", "The magnetic cell is twice as large as the crystal's primitive cell. That folds the bands, so the next band can be the same one, brought from another wavevector.", "The remaining notes are on the crystal's structure and ground state.", "The crystal's relaxation began in space group C2/m with 19 atoms in the primitive cell, and didn't keep that symmetry.", "Without a U, the gap in r²SCAN of a compound with moments on an open d shell can be several times too narrow."], "on_the_method": {"known_error": "We have no test on magnets or on bands as narrow as its electrons' and holes', whose masses depend strongly on the functional, and whose real carriers often hop as small polarons."}}, "run_times": {"this_property": ["r²SCAN single point with band energies, 9 runs (38 atoms, 90 k-points, spin-polarised): from 48 s (bands at 1 k-point) to 2.8 min (bands at 160 k-points) on 16 vCPUs (AMD EPYC), summing to 20 min.", "BoltzTraP2, band interpolation and Boltzmann transport (38 atoms, 28 bands, 489 irreducible k-points): 10 s on 4 vCPUs (AMD EPYC).", "Together these used 5.3 vCPU-hours."]}}